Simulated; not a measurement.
{"formula": "CeUO5", "space_group": "C2/c", "property": "Bader charges", "method": {"name": "r²SCAN, with Bader's analysis of the density", "program": "our DFT code", "known_error": "In our tests on over 100 crystals, our DFT code's and VASP's mean charges of an element differed by 0.01 e in the median, and by about 0.3 e at most, in perchlorates, where our DFT code's match a calculation with all the electrons."}, "notes": ["Sites are numbered by element in the order of the structure's list, and are given only where an element's atoms differ by 0.05 e or more.", "A Bader charge is not an oxidation state: in a salt it's usually smaller, and in an alloy it also counts how the atoms share the space.", "Our own script averages the atoms' charges, and gives any maximum of the density on a bond between two like atoms of a non-metal or metalloid to those atoms.", "The values leave out spin–orbit coupling.", "The remaining notes are on the crystal's structure and ground state.", "Where empty 5f levels set the gap, that in r²SCAN can be far narrower than a hybrid functional's, and we haven't tested it against measurement.", "With spin–orbit coupling a gap in r²SCAN is usually too narrow, so it needn't be nearer the real one than the gap without."], "values": {"mean_charges_e": {"Ce": 2.45, "U": 3.03, "O": -1.1}, "charges_of_unlike_sites_e": {"O1": -1.15, "O2": -1.12, "O3": -1.05}, "mean_basin_volumes_Å3": {"Ce": 16.1, "U": 14.5, "O": 16.4}}, "structure": {"cell": {"a": 9.242, "b": 6.705, "c": 8.06, "beta": 115.82}, "sites": [["Ce", "4e", 0, 0.4642, 0.25], ["U", "4a", 0, 0, 0], ["O", "4e", 0, 0.1136, 0.25], ["O", "8f", 0.0091, 0.3015, 0.9612], ["O", "8f", 0.2402, 0.0187, 0.6249]], "relaxed_in": "r²SCAN", "starting_structure": "a calculated one, made by putting other elements into a structure from the Materials Project or the Crystallography Open Database and relaxing it with the learned potential PET-OMat"}, "ground_state": {"method": "r²SCAN", "program": "our DFT code", "energy_above_hull_meV_per_atom": 47, "magnetic_order": "none"}, "run_times": {"this_property": ["Our DFT code, r²SCAN single point with Bader charges (14 atoms, 192 k-points): 25 s on 16 vCPUs (Intel Xeon)."]}}